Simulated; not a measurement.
{"property": "adsorption energy", "adsorbate": "HI", "adsorbate_name": "hydrogen iodide", "adsorbate_formula": "HI", "surface": "bare α-Al₂O₃(0001)", "series": ["Adsorption of the hydrogen halides on bare α-Al₂O₃(0001), changing the halogen", "Adsorption of HI on bare oxides, changing the oxide", "Adsorption of HI on α-Al₂O₃(0001), changing how the surface is ended"], "definition": "The energy of the slab with one adsorbate, less those of the relaxed clean slab and the free adsorbate, so that a negative one means binding. It has no zero-point, thermal or spin–orbit term.", "method": "Plane-wave PAW DFT, with a dipole correction and Gaussian smearing of 0.01 eV, extrapolated to none. r²SCAN+rVV10 relaxed the slabs at a cutoff of 570 eV with the Γ point. rev-vdW-DF2, RPBE-D3, HSE06-D3 and ωB97M-V are self-consistent single points on those structures, at 510 eV (570 for ωB97M-V). D3 is the dftd3 library's, with zero damping for RPBE and Becke–Johnson damping for HSE06. The free adsorbate is in a box, at Γ. The DFT code's cutoffs are the middle of a smooth edge, and its single points have its search for lower electronic states. The slab's runs have no spin, and that with the adsorbate was tested for a magnetic state.", "slab": "The slab was cut from the bulk crystal, with 4 Al–O₃–Al layers, of which the lowest is held. Its back is bare and relaxed. Its cell has 56 Al and 84 O, and one adsorbate on one side, which is 0.73 per nm².", "search": "The learned potential PET-MAD with D3 proposed poses from 80 starts and 24 further moves, and a second search proposed other sites for a product. DFT took a few steps in 14 trials, and went on to relax 13. The search was for the whole molecule, and didn't look for its reactions, whose products may lie much lower. Whichever whole structure was lowest was relaxed further, with a tolerance of 0.005 eV/Å, and 1 that then reacted was dropped, with any similar ones. Starts were put in contact, so a barrier may lie between the gas and a structure here.", "known_errors": "Against 25 measured energies of small molecules on bare MgO, TiO₂ and ZnO, r²SCAN+rVV10 passed our check. It missed them by 0.12 eV on average (20% of their mean), always binding too strongly, and changes between like cases by 0.08 eV (23%). The other methods' errors in the energies were 9% in rev-vdW-DF2, 17% in RPBE-D3, 24% in HSE06-D3 and 19% in ωB97M-V. None of those adsorbates split or took the slab's atoms, so this case counts as unchecked. In 76 adsorptions of molecules on silicon and, less often, its oxide and nitride, mostly weak ones, the mean differences from our values corrected to CCSD(T) were 8% (0.05 eV) for r²SCAN+rVV10, 10% for rev-vdW-DF2, 12% for ωB97M-V, 15% for RPBE-D3 and 17% for HSE06-D3. In 70 random cases, two searches that were at least as thorough as this one differed by over 0.05 eV in five (by up to 1.2 eV, or about 50%), and in a sixth only one of them found a minimum with the molecule whole. So a lower structure is missed in a few per cent or more. In 25 cases, 1.3 to 2 times the area moved the energy by 0.02 eV on average (1%), and 0.19 at most. In 27 cases on nine crystalline faces, a slab half as thick again moved it by 0.01 eV on average (1%) and 0.08 at most, but on rutile TiO₂(110) the thickness moved it by up to 0.3 eV (12%).", "outcome": "Each start reacted when DFT relaxed it, or ended in or near a structure that reacted when it was relaxed further, so there is no value for the whole adsorbate. The rest is for the lowest product of those starts or of the same at other sites, which needn't be the lowest that there is.", "energy_of_that_product_eV": {"r²SCAN+rVV10": -2.15, "rev-vdW-DF2": -1.96, "RPBE-D3": -2.08, "HSE06-D3": -2.27, "ωB97M-V": -2.12}, "agreement": "The 5 functionals agree on the sign. They span 0.31 eV, or 14% of r²SCAN+rVV10's value.", "in_r²SCAN+rVV10": {"geometry": {"about": "A bond here is a distance within 0.4 Å of the sum of two covalent radii, or 0.3 Å with H.", "binding": "It is split into I (bonded to the surface's Al) and H (bonded to the surface's O). Within the adsorbate 1 I–H bond opened.", "bonds_to_the_surface": {"adsorbate I to surface Al (which had bonds to 3 O)": {"ang": [2.52], "bond_index_ICOBI": [0.95]}, "adsorbate H to surface O (which had bonds to 3 Al)": {"ang": [0.97], "bond_index_ICOBI": [0.76]}}, "height_of_its_lowest_I_over_the_outermost_Al_and_O_ang": 3.13, "largest_move_in_the_slab_but_for_H_ang": {"Al": 0.57}, "shortest_distance_to_its_periodic_images_ang": 11.01}, "rVV10's_term_within_the_whole_eV": -0.16, "bader_charges_e": {"net_on_the_adsorbate's_atoms": -0.18, "at_its_closest_bonds_before_and_after": {"adsorbate I": [0.06, -0.8], "surface Al (which had bonds to 3 O)": [2.55, 2.52], "adsorbate H": [-0.06, 0.62], "surface O (which had bonds to 3 Al)": [-1.71, -1.52]}}, "dipole_of_the_free_adsorbate_debye": 0.48, "shift_of_the_vacuum_level_on_adsorption_eV": 0.68, "other_relaxed_structures": [{"binding": "It is split into I (bonded to the surface's Al) and H (bonded to the surface's O). Within the adsorbate 1 I–H bond opened. Within the slab 3 Al–O bonds formed.", "energy_from_the_same_zero_eV": -2.06}], "structure": {"about": "In Å, from the slab's nearest atom, with z along the outward normal.", "cell_ang": [[12.576, 0.0, 0.0], [-6.288, 10.891, 0.0], [0.0, 0.0, 24.0]], "adsorbate": ["I -1.43 0.47 3.10", "H 0.42 -0.42 0.77"], "nearest_atoms_of_the_slab": ["O 0.00 0.00 0.00", "O 1.66 -2.02 -0.12", "Al -1.66 0.63 0.59", "Al 0.27 -1.57 -1.35", "Al 1.18 1.11 -0.99", "O -0.86 -2.43 -0.11", "O 2.67 0.65 -0.09", "Al 3.02 -1.00 -0.14", "O 1.46 -0.39 -2.21", "O 0.79 2.60 -0.08", "O -2.77 -0.47 -0.14", "O -1.78 2.18 -0.12", "O -1.27 -1.07 -2.26", "O -0.20 1.53 -2.22", "Al -2.40 -2.00 -0.95", "Al -0.62 -4.10 0.07"]}}, "orbital_levels_from_the_vacuum_eV": {"about": "A thin slab's edges differ from a thick crystal's, and may be those of either face. An empty level within 1.2 eV of the vacuum is left out.", "r²SCAN+rVV10": {"clean_slab_over_the_whole_zone": {"highest_filled": -6.63, "lowest_empty": -1.29}, "free_adsorbate": {"highest_filled": -7.08, "lowest_empty": -1.46}, "with_the_adsorbate_on_the_mesh": {"highest_filled": -6.47, "lowest_empty": -1.93, "shares_of_those_on_the_adsorbate": [0.89, 0.02]}}, "HSE06": {"clean_slab_over_the_whole_zone": {"highest_filled": -7.37}, "free_adsorbate": {"highest_filled": -7.58, "lowest_empty": -1.39}, "with_the_adsorbate_on_the_mesh": {"highest_filled": -6.89, "lowest_empty": -1.84, "shares_of_those_on_the_adsorbate": [0.92, 0.01]}}}, "runs_below": "They are those on the slab with its adsorbate, and any that ran out of memory. The references' had like inputs, and are left out with their warnings. The first steps were stopped after six on purpose, which the DFT code can call a failure.", "run_times": ["search for poses with the learned potential PET-MAD-S 1.6.0 and D3 (142 atoms): 550 s on 16 vCPUs (Intel Xeon).", "r²SCAN+rVV10 first steps from several poses in the DFT code, 4 runs (142 atoms): 61 to 218 s each on 8 vCPUs (AMD EPYC).", "r²SCAN+rVV10 relaxation, 14 runs (142 atoms): 45 to 418 s each on 8 vCPUs (AMD EPYC).", "relaxations with a learned potential, and not DFT (142 atoms): 45 s on one shared H100.", "r²SCAN+rVV10 forces at displaced structures, for vibrations, in the DFT code (142 atoms): 389 s on 8 vCPUs (AMD EPYC).", "r²SCAN+rVV10 single point, 4 runs (142 atoms): 75 to 336 s each on 8 vCPUs (AMD EPYC, Intel Xeon).", "rev-vdW-DF2 and RPBE single points (142 atoms): 47 s on 8 vCPUs (AMD EPYC).", "HSE06 single point (142 atoms): 12 s on one H200.", "ωB97M-V single point (142 atoms): 15 s on one H200."]}